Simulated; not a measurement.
{"material": "amorphous La₀.₈B₀.₂O₁.₅ on 4H-SiC", "family": "amorphous insulators on GaN and silicon carbide", "design": {"channel": "4H-SiC", "host": "La", "guest": "B", "share": 0.2, "nitrogen": 0}, "what": "one periodic stack of amorphous La₀.₈B₀.₂O₁.₅ and 4H-SiC(0001), with two interfaces", "formula": "La29B7C120H24O66Si120", "method": "Quenched from the melt with the learned potential PET-MAD, and partly relaxed in r²SCAN with the channel's inner planes held. The barriers use this stack's line-up, HSE06 edges for the channel, and dielectric-dependent PBE0 edges for the vibrating glass. The channel is two mirrored halves, whose backs are capped with hydrogen and face each other across a gap.", "check_against_measurements": {"summary": "Barriers for holes were compared with 18 photoemission values from three groups, mostly of simple oxides on GaN. A change of insulator within one group's values was 0.63 eV off, against 1.03 eV for predicting no change, but among the metal oxides alone it was hardly better than predicting no change. Barriers for electrons failed the same check (1.6 eV off, no better than no change), and oxynitrides, the interface's own dipole and the other properties are unchecked.", "properties": {"barrier for holes": {"bar": "missed, with an error in a change of 0.63 eV, where 0.5 was allowed and predicting no change gives 1.03", "least_change_taken_as_resolved": "0.65 eV"}}, "failed": {"barrier for electrons": "an error in a change of 1.63 eV, against a bar of 0.50 and 1.60 for predicting no change"}}, "caveats": ["The hybrid's gaps of these glasses can miss those of real films by about 2 eV either way. Silica's is 9.9 eV against a measured 8.9 (Afanas'ev and Stesmans, 2000), and MgO's barriers on GaN are 2.3 eV for holes and 0.1 for electrons, against a measured 1.2 and 2.8 (Supardan and colleagues, 2019)."], "caution": "Some of these results are doubtful; see the notes after them.", "quench_ps": 13.8, "barriers_ev": {"electrons": 0.597, "holes": 1.903}, "r2scan_gap_at_one_k_point_ev": 1.52, "largest_force_left_ev_angstrom": 0.431, "structure_from_learned_potential": {"lattice_angstrom": [[9.228, 5.328, 0.0], [-9.228, 5.328, 0.0], [0.0, 0.0, 46.157]], "sites_fractional": [["Si", 0.9977, 0.4986, 0.5967], ["Si", 0.1606, 0.8295, 0.595], ["Si", 0.9979, 0.9972, 0.5877], ["Si", 0.1651, 0.3306, 0.5943], ["Si", 0.3303, 0.6675, 0.5951], ["Si", 0.3281, 0.1606, 0.595], ["Si", 0.4983, 0.505, 0.5955], ["Si", 0.6675, 0.8343, 0.5975], ["Si", 0.5052, 0.0061, 0.5939], ["Si", 0.667, 0.336, 0.5927], ["Si", 0.8283, 0.6658, 0.5945], ["Si", 0.836, 0.1661, 0.592], ["C", 0.163, 0.6647, 0.5811], ["C", 0.3313, 0.9969, 0.581], ["C", 0.1666, 0.1663, 0.5794], ["C", 0.3308, 0.5001, 0.5811], ["C", 0.5011, 0.8344, 0.5819], ["C", 0.4956, 0.333, 0.5814], ["C", 0.6643, 0.6685, 0.581], ["C", 0.8295, 0.9962, 0.5792], ["C", 0.6696, 0.1698, 0.5793], ["C", 0.8346, 0.5022, 0.5806], ["C", 0.997, 0.8294, 0.5795], ["C", 0.0015, 0.3354, 0.5804], ["Si", 0.1658, 0.666, 0.54], ["Si", 0.333, 0.9992, 0.5398], ["Si", 0.1671, 0.167, 0.5386], ["Si", 0.3329, 0.5003, 0.5398], ["Si", 0.5004, 0.8331, 0.5402], ["Si", 0.499, 0.3335, 0.5399], ["Si", 0.6658, 0.6671, 0.5399], ["Si", 0.8319, 0.9985, 0.5386], ["Si", 0.667, 0.1673, 0.5389], ["Si", 0.8341, 0.5006, 0.5396], ["Si", 0.9995, 0.8322, 0.5387], ["Si", 0.0007, 0.3348, 0.5395], ["C", 0.1667, 0.5, 0.5256], ["C", 0.3333, 0.8333, 0.5256], ["C", 0.1667, 1.0, 0.5256], ["C", 0.3333, 0.3333, 0.5256], ["C", 0.5, 0.6667, 0.5256], ["C", 0.5, 0.1667, 0.5256], ["C", 0.6667, 0.5, 0.5256], ["C", 0.8333, 0.8333, 0.5256], ["C", 0.6667, 1.0, 0.5256], ["C", 0.8333, 0.3333, 0.5256], ["C", 0.0, 0.6667, 0.5256], ["C", 0.0, 0.1667, 0.5256], ["Si", 0.1667, 0.5, 0.4846], ["Si", 0.3333, 0.8333, 0.4846], ["Si", 0.1667, 1.0, 0.4846], ["Si", 0.3333, 0.3333, 0.4846], ["Si", 0.5, 0.6667, 0.4846], ["Si", 0.5, 0.1667, 0.4846], ["Si", 0.6667, 0.5, 0.4846], ["Si", 0.8333, 0.8333, 0.4846], ["Si", 0.6667, 1.0, 0.4846], ["Si", 0.8333, 0.3333, 0.4846], ["Si", 0.0, 0.6667, 0.4846], ["Si", 0.0, 0.1667, 0.4846], ["C", 0.1667, 0.6667, 0.471], ["C", 0.3333, 0.0, 0.471], ["C", 0.1667, 0.1667, 0.471], ["C", 0.3333, 0.5, 0.471], ["C", 0.5, 0.8333, 0.471], ["C", 0.5, 0.3333, 0.471], ["C", 0.6667, 0.6667, 0.471], ["C", 0.8333, 0.0, 0.471], ["C", 0.6667, 0.1667, 0.471], ["C", 0.8333, 0.5, 0.471], ["C", 0.0, 0.8333, 0.471], ["C", 0.0, 0.3333, 0.471], ["Si", 0.1667, 0.6667, 0.4301], ["Si", 0.3333, 0.0, 0.4301], ["Si", 0.1667, 0.1667, 0.4301], ["Si", 0.3333, 0.5, 0.4301], ["Si", 0.5, 0.8333, 0.4301], ["Si", 0.5, 0.3333, 0.4301], ["Si", 0.6667, 0.6667, 0.4301], ["Si", 0.8333, 0.0, 0.4301], ["Si", 0.6667, 0.1667, 0.4301], ["Si", 0.8333, 0.5, 0.4301], ["Si", 0.0, 0.8333, 0.4301], ["Si", 0.0, 0.3333, 0.4301], ["C", 1.0, 0.5, 0.4165], ["C", 0.1667, 0.8333, 0.4165], ["C", 0.0, 0.0, 0.4165], ["C", 0.1667, 0.3333, 0.4165], ["C", 0.3333, 0.6667, 0.4165], ["C", 0.3333, 0.1667, 0.4165], ["C", 0.5, 0.5, 0.4165], ["C", 0.6667, 0.8333, 0.4165], ["C", 0.5, 1.0, 0.4165], ["C", 0.6667, 0.3333, 0.4165], ["C", 0.8333, 0.6667, 0.4165], ["C", 0.8333, 0.1667, 0.4165], ["Si", 1.0, 0.5, 0.3755], ["Si", 0.1667, 0.8333, 0.3755], ["Si", 0.0, 0.0, 0.3755], ["Si", 0.1667, 0.3333, 0.3755], ["Si", 0.3333, 0.6667, 0.3755], ["Si", 0.3333, 0.1667, 0.3755], ["Si", 0.5, 0.5, 0.3755], ["Si", 0.6667, 0.8333, 0.3755], ["Si", 0.5, 1.0, 0.3755], ["Si", 0.6667, 0.3333, 0.3755], ["Si", 0.8333, 0.6667, 0.3755], ["Si", 0.8333, 0.1667, 0.3755], ["C", 0.1667, 0.6667, 0.3619], ["C", 0.3333, 0.0, 0.3619], ["C", 0.1667, 0.1667, 0.3619], ["C", 0.3333, 0.5, 0.3619], ["C", 0.5, 0.8333, 0.3619], ["C", 0.5, 0.3333, 0.3619], ["C", 0.6667, 0.6667, 0.3619], ["C", 0.8333, 0.0, 0.3619], ["C", 0.6667, 0.1667, 0.3619], ["C", 0.8333, 0.5, 0.3619], ["C", 0.0, 0.8333, 0.3619], ["C", 0.0, 0.3333, 0.3619], ["H", 0.1667, 0.6667, 0.3387], ["H", 0.3333, 0.0, 0.3387], ["H", 0.1667, 0.1667, 0.3387], ["H", 0.3333, 0.5, 0.3387], ["H", 0.5, 0.8333, 0.3387], ["H", 0.5, 0.3333, 0.3387], ["H", 0.6667, 0.6667, 0.3387], ["H", 0.8333, 0.0, 0.3387], ["H", 0.6667, 0.1667, 0.3387], ["H", 0.8333, 0.5, 0.3387], ["H", 0.0, 0.8333, 0.3387], ["H", 0.0, 0.3333, 0.3387], ["Si", 0.0041, 0.503, 0.9975], ["Si", 0.1681, 0.8364, 0.999], ["Si", 0.0016, 0.0019, 0.9988], ["Si", 0.1695, 0.3324, 0.9988], ["Si", 0.3402, 0.6636, 0.0002], ["Si", 0.34, 0.1735, 0.0005], ["Si", 0.5036, 0.5006, 0.0073], ["Si", 0.6649, 0.8321, 0.9992], ["Si", 0.4971, 0.9967, 0.9989], ["Si", 0.6724, 0.3396, 0.9987], ["Si", 0.8347, 0.6693, 0.9988], ["Si", 0.8343, 0.1688, 0.9982], ["C", 0.1715, 0.6685, 0.0121], ["C", 0.334, 0.0023, 0.0133], ["C", 0.1688, 0.1674, 0.0133], ["C", 0.3328, 0.4968, 0.0151], ["C", 0.5009, 0.8331, 0.0138], ["C", 0.5064, 0.3346, 0.0152], ["C", 0.6706, 0.6702, 0.0147], ["C", 0.8335, 0.0008, 0.0124], ["C", 0.6664, 0.1676, 0.0122], ["C", 0.8384, 0.5039, 0.0127], ["C", 0.001, 0.8349, 0.013], ["C", 0.0026, 0.3352, 0.0122], ["Si", 0.1672, 0.667, 0.0537], ["Si", 0.3332, 0.0001, 0.0542], ["Si", 0.1664, 0.1664, 0.0542], ["Si", 0.3327, 0.4993, 0.0555], ["Si", 0.5002, 0.8337, 0.0544], ["Si", 0.5013, 0.3331, 0.0556], ["Si", 0.6677, 0.6676, 0.0553], ["Si", 0.8333, 0.0004, 0.0538], ["Si", 0.6667, 0.1669, 0.0536], ["Si", 0.8347, 0.5006, 0.0538], ["Si", 0.0002, 0.8336, 0.054], ["Si", 0.0002, 0.3336, 0.0536], ["C", 0.1667, 0.5, 0.0681], ["C", 0.3333, 0.8333, 0.0681], ["C", 0.1667, 1.0, 0.0681], ["C", 0.3333, 0.3333, 0.0681], ["C", 0.5, 0.6667, 0.0681], ["C", 0.5, 0.1667, 0.0681], ["C", 0.6667, 0.5, 0.0681], ["C", 0.8333, 0.8333, 0.0681], ["C", 0.6667, 1.0, 0.0681], ["C", 0.8333, 0.3333, 0.0681], ["C", 0.0, 0.6667, 0.0681], ["C", 0.0, 0.1667, 0.0681], ["Si", 0.1667, 0.5, 0.1091], ["Si", 0.3333, 0.8333, 0.1091], ["Si", 0.1667, 1.0, 0.1091], ["Si", 0.3333, 0.3333, 0.1091], ["Si", 0.5, 0.6667, 0.1091], ["Si", 0.5, 0.1667, 0.1091], ["Si", 0.6667, 0.5, 0.1091], ["Si", 0.8333, 0.8333, 0.1091], ["Si", 0.6667, 1.0, 0.1091], ["Si", 0.8333, 0.3333, 0.1091], ["Si", 0.0, 0.6667, 0.1091], ["Si", 0.0, 0.1667, 0.1091], ["C", 0.1667, 0.6667, 0.1228], ["C", 0.3333, 0.0, 0.1228], ["C", 0.1667, 0.1667, 0.1228], ["C", 0.3333, 0.5, 0.1228], ["C", 0.5, 0.8333, 0.1228], ["C", 0.5, 0.3333, 0.1228], ["C", 0.6667, 0.6667, 0.1228], ["C", 0.8333, 0.0, 0.1228], ["C", 0.6667, 0.1667, 0.1228], ["C", 0.8333, 0.5, 0.1228], ["C", 0.0, 0.8333, 0.1228], ["C", 0.0, 0.3333, 0.1228], ["Si", 0.1667, 0.6667, 0.1637], ["Si", 0.3333, 0.0, 0.1637], ["Si", 0.1667, 0.1667, 0.1637], ["Si", 0.3333, 0.5, 0.1637], ["Si", 0.5, 0.8333, 0.1637], ["Si", 0.5, 0.3333, 0.1637], ["Si", 0.6667, 0.6667, 0.1637], ["Si", 0.8333, 0.0, 0.1637], ["Si", 0.6667, 0.1667, 0.1637], ["Si", 0.8333, 0.5, 0.1637], ["Si", 0.0, 0.8333, 0.1637], ["Si", 0.0, 0.3333, 0.1637], ["C", 1.0, 0.5, 0.1772], ["C", 0.1667, 0.8333, 0.1772], ["C", 0.0, 0.0, 0.1772], ["C", 0.1667, 0.3333, 0.1772], ["C", 0.3333, 0.6667, 0.1772], ["C", 0.3333, 0.1667, 0.1772], ["C", 0.5, 0.5, 0.1772], ["C", 0.6667, 0.8333, 0.1772], ["C", 0.5, 1.0, 0.1772], ["C", 0.6667, 0.3333, 0.1772], ["C", 0.8333, 0.6667, 0.1772], ["C", 0.8333, 0.1667, 0.1772], ["Si", 1.0, 0.5, 0.2182], ["Si", 0.1667, 0.8333, 0.2182], ["Si", 0.0, 0.0, 0.2182], ["Si", 0.1667, 0.3333, 0.2182], ["Si", 0.3333, 0.6667, 0.2182], ["Si", 0.3333, 0.1667, 0.2182], ["Si", 0.5, 0.5, 0.2182], ["Si", 0.6667, 0.8333, 0.2182], ["Si", 0.5, 1.0, 0.2182], ["Si", 0.6667, 0.3333, 0.2182], ["Si", 0.8333, 0.6667, 0.2182], ["Si", 0.8333, 0.1667, 0.2182], ["C", 0.1667, 0.6667, 0.2319], ["C", 0.3333, 0.0, 0.2319], ["C", 0.1667, 0.1667, 0.2319], ["C", 0.3333, 0.5, 0.2319], ["C", 0.5, 0.8333, 0.2319], ["C", 0.5, 0.3333, 0.2319], ["C", 0.6667, 0.6667, 0.2319], ["C", 0.8333, 0.0, 0.2319], ["C", 0.6667, 0.1667, 0.2319], ["C", 0.8333, 0.5, 0.2319], ["C", 0.0, 0.8333, 0.2319], ["C", 0.0, 0.3333, 0.2319], ["H", 0.1667, 0.6667, 0.255], ["H", 0.3333, 0.0, 0.255], ["H", 0.1667, 0.1667, 0.255], ["H", 0.3333, 0.5, 0.255], ["H", 0.5, 0.8333, 0.255], ["H", 0.5, 0.3333, 0.255], ["H", 0.6667, 0.6667, 0.255], ["H", 0.8333, 0.0, 0.255], ["H", 0.6667, 0.1667, 0.255], ["H", 0.8333, 0.5, 0.255], ["H", 0.0, 0.8333, 0.255], ["H", 0.0, 0.3333, 0.255], ["O", 0.1522, 0.7782, 0.6958], ["O", 0.2873, 0.4553, 0.9053], ["O", 0.323, 0.6687, 0.6305], ["La", 0.9994, 0.3139, 0.8044], ["La", 0.8112, 0.8945, 0.9272], ["O", 0.3565, 0.4149, 0.6907], ["O", 0.3123, 0.1489, 0.6302], ["O", 0.8214, 0.6724, 0.964], ["O", 0.144, 0.1003, 0.7695], ["O", 0.7857, 0.364, 0.78], ["O", 0.1348, 0.1978, 0.8988], ["O", 0.6517, 0.8085, 0.8068], ["O", 0.6489, 0.6367, 0.9112], ["La", 0.5338, 0.2822, 0.8622], ["O", 0.9012, 0.8103, 0.7467], ["O", 0.1856, 0.3398, 0.9637], ["O", 0.1492, 0.193, 0.7069], ["O", 0.7002, 0.6352, 0.7165], ["La", 0.5831, 0.661, 0.864], ["La", 0.4893, 0.3353, 0.6578], ["O", 0.3736, 0.6936, 0.6886], ["La", 0.7354, 0.217, 0.6604], ["La", 0.3399, 0.8689, 0.6592], ["O", 0.8477, 0.1535, 0.6265], ["O", 0.0179, 0.8396, 0.8194], ["La", 0.4705, 0.5001, 0.9431], ["O", 0.8345, 0.1748, 0.9628], ["O", 0.0682, 0.4584, 0.7136], ["La", 0.0291, 0.3357, 0.927], ["La", 0.5993, 0.7355, 0.6804], ["La", 0.866, 0.5802, 0.9224], ["B", 0.6232, 0.0315, 0.7126], ["La", 0.639, 0.1651, 0.9322], ["La", 0.6147, 0.3423, 0.7353], ["O", 0.7432, 0.2623, 0.8272], ["O", 0.3819, 0.2172, 0.7076], ["O", 0.6868, 0.1583, 0.7289], ["O", 0.7851, 0.8793, 0.8715], ["O", 0.2986, 0.1114, 0.8451], ["O", 0.0742, 0.5668, 0.9035], ["O", 0.7054, 0.363, 0.9001], ["La", 0.9542, 0.2255, 0.7287], ["O", 0.7142, 0.5903, 0.7668], ["O", 0.4831, 0.9822, 0.9639], ["La", 0.8903, 0.9304, 0.7907], ["O", 0.3893, 0.3, 0.7711], ["O", 0.6469, 0.514, 0.837], ["O", 0.3727, 0.8557, 0.8152], ["La", 0.9898, 0.061, 0.6522], ["O", 0.9951, 0.4919, 0.6326], ["B", 0.7722, 0.6818, 0.7422], ["La", 0.5613, 0.9292, 0.7755], ["O", 0.4976, 0.5171, 0.631], ["O", 0.4415, 0.8155, 0.8852], ["O", 0.0427, 0.5377, 0.8201], ["La", 0.2934, 0.0107, 0.799], ["O", 0.3614, 0.202, 0.9658], ["La", 0.2467, 0.6784, 0.7316], ["O", 0.1605, 0.3112, 0.6296], ["O", 0.6702, 0.3421, 0.6278], ["O", 0.6477, 0.9208, 0.7197], ["La", 0.4721, 0.5526, 0.7899], ["O", 0.3917, 0.3052, 0.9025], ["O", 0.8169, 0.1252, 0.905], ["O", 0.523, 0.0287, 0.6288], ["O", 0.9204, 0.1919, 0.6809], ["O", 0.1679, 0.8414, 0.9635], ["O", 0.4279, 0.6916, 0.7612], ["La", 0.2579, 0.7262, 0.9328], ["O", 0.9985, 0.857, 0.9068], ["O", 0.9557, 0.882, 0.6826], ["O", 0.3557, 0.6412, 0.9655], ["B", 0.2707, 0.3201, 0.8999], ["O", 0.3654, 0.5553, 0.8348], ["La", 0.9273, 0.6526, 0.6691], ["B", 0.2959, 0.2803, 0.7033], ["O", 0.1907, 0.3459, 0.7722], ["O", 0.011, 0.5104, 0.9618], ["B", 0.2423, 0.2493, 0.7701], ["La", 0.1368, 0.9611, 0.7219], ["La", 0.7484, 0.0632, 0.8584], ["O", 0.5437, 0.0252, 0.6887], ["O", 0.6832, 0.8456, 0.6331], ["La", 0.8574, 0.5798, 0.8102], ["O", 0.1414, 0.8212, 0.6301], ["O", 0.9686, 0.1221, 0.833], ["O", 0.6521, 0.8109, 0.9645], ["O", 0.6734, 0.3537, 0.9635], ["B", 0.4383, 0.9432, 0.8884], ["La", 0.2482, 0.6745, 0.8465], ["La", 0.1782, 0.4713, 0.665], ["O", 0.3361, 0.9487, 0.9055], ["B", 0.6926, 0.2565, 0.799], ["O", 0.5454, 0.0716, 0.8775], ["La", 0.2047, 0.0459, 0.9327], ["La", 0.0568, 0.9901, 0.8616], ["O", 0.7049, 0.3973, 0.6889], ["O", 0.8274, 0.6729, 0.6294], ["O", 0.8411, 0.1088, 0.7764], ["O", 0.0051, 0.0065, 0.9634], ["O", 0.2893, 0.9038, 0.7529], ["O", 0.5566, 0.1543, 0.7909]]}, "structure_after_r2scan": {"lattice_angstrom": [[9.228, 5.328, 0.0], [-9.228, 5.328, 0.0], [0.0, 0.0, 46.157]], "sites_fractional": [["Si", 0.9995, 0.5007, 0.5962], ["Si", 0.1629, 0.8318, 0.5942], ["Si", 0.0005, 0.999, 0.5832], ["Si", 0.164, 0.3285, 0.5941], ["Si", 0.3304, 0.6674, 0.5949], ["Si", 0.3311, 0.1603, 0.5947], ["Si", 0.4976, 0.5039, 0.5951], ["Si", 0.6667, 0.8322, 0.5973], ["Si", 0.5028, 0.0029, 0.595], ["Si", 0.6672, 0.3358, 0.5944], ["Si", 0.8287, 0.6666, 0.5936], ["Si", 0.8372, 0.1702, 0.594], ["C", 0.1641, 0.6662, 0.5806], ["C", 0.3331, 0.9973, 0.5805], ["C", 0.1685, 0.1659, 0.5791], ["C", 0.3299, 0.4992, 0.581], ["C", 0.5015, 0.834, 0.5819], ["C", 0.4975, 0.3333, 0.5815], ["C", 0.6641, 0.6679, 0.5806], ["C", 0.8321, 0.9994, 0.5805], ["C", 0.6688, 0.1686, 0.5807], ["C", 0.8339, 0.5015, 0.5808], ["C", 0.9978, 0.831, 0.5789], ["C", 0.0011, 0.3354, 0.5805], ["Si", 0.1663, 0.6662, 0.5399], ["Si", 0.334, 0.9992, 0.5397], ["Si", 0.1683, 0.1676, 0.538], ["Si", 0.3324, 0.5003, 0.5399], ["Si", 0.5001, 0.8328, 0.5404], ["Si", 0.4998, 0.3333, 0.5401], ["Si", 0.6651, 0.6664, 0.5398], ["Si", 0.8317, 0.9994, 0.5385], ["Si", 0.6671, 0.1675, 0.5397], ["Si", 0.8333, 0.4998, 0.5399], ["Si", 0.9997, 0.8318, 0.5379], ["Si", 0.0003, 0.335, 0.5397], ["C", 0.1667, 0.5, 0.5256], ["C", 0.3333, 0.8333, 0.5256], ["C", 0.1667, 1.0, 0.5256], ["C", 0.3333, 0.3333, 0.5256], ["C", 0.5, 0.6667, 0.5256], ["C", 0.5, 0.1667, 0.5256], ["C", 0.6667, 0.5, 0.5256], ["C", 0.8333, 0.8333, 0.5256], ["C", 0.6667, 1.0, 0.5256], ["C", 0.8333, 0.3333, 0.5256], ["C", 0.0, 0.6667, 0.5256], ["C", 0.0, 0.1667, 0.5256], ["Si", 0.1667, 0.5, 0.4846], ["Si", 0.3333, 0.8333, 0.4846], ["Si", 0.1667, 1.0, 0.4846], ["Si", 0.3333, 0.3333, 0.4846], ["Si", 0.5, 0.6667, 0.4846], ["Si", 0.5, 0.1667, 0.4846], ["Si", 0.6667, 0.5, 0.4846], ["Si", 0.8333, 0.8333, 0.4846], ["Si", 0.6667, 1.0, 0.4846], ["Si", 0.8333, 0.3333, 0.4846], ["Si", 0.0, 0.6667, 0.4846], ["Si", 0.0, 0.1667, 0.4846], ["C", 0.1667, 0.6667, 0.471], ["C", 0.3333, 0.0, 0.471], ["C", 0.1667, 0.1667, 0.471], ["C", 0.3333, 0.5, 0.471], ["C", 0.5, 0.8333, 0.471], ["C", 0.5, 0.3333, 0.471], ["C", 0.6667, 0.6667, 0.471], ["C", 0.8333, 0.0, 0.471], ["C", 0.6667, 0.1667, 0.471], ["C", 0.8333, 0.5, 0.471], ["C", 0.0, 0.8333, 0.471], ["C", 0.0, 0.3333, 0.471], ["Si", 0.1667, 0.6667, 0.4301], ["Si", 0.3333, 0.0, 0.4301], ["Si", 0.1667, 0.1667, 0.4301], ["Si", 0.3333, 0.5, 0.4301], ["Si", 0.5, 0.8333, 0.4301], ["Si", 0.5, 0.3333, 0.4301], ["Si", 0.6667, 0.6667, 0.4301], ["Si", 0.8333, 0.0, 0.4301], ["Si", 0.6667, 0.1667, 0.4301], ["Si", 0.8333, 0.5, 0.4301], ["Si", 0.0, 0.8333, 0.4301], ["Si", 0.0, 0.3333, 0.4301], ["C", 1.0, 0.5, 0.4165], ["C", 0.1667, 0.8333, 0.4165], ["C", 0.0, 0.0, 0.4165], ["C", 0.1667, 0.3333, 0.4165], ["C", 0.3333, 0.6667, 0.4165], ["C", 0.3333, 0.1667, 0.4165], ["C", 0.5, 0.5, 0.4165], ["C", 0.6667, 0.8333, 0.4165], ["C", 0.5, 1.0, 0.4165], ["C", 0.6667, 0.3333, 0.4165], ["C", 0.8333, 0.6667, 0.4165], ["C", 0.8333, 0.1667, 0.4165], ["Si", 1.0, 0.5, 0.3755], ["Si", 0.1667, 0.8333, 0.3755], ["Si", 0.0, 0.0, 0.3755], ["Si", 0.1667, 0.3333, 0.3755], ["Si", 0.3333, 0.6667, 0.3755], ["Si", 0.3333, 0.1667, 0.3755], ["Si", 0.5, 0.5, 0.3755], ["Si", 0.6667, 0.8333, 0.3755], ["Si", 0.5, 1.0, 0.3755], ["Si", 0.6667, 0.3333, 0.3755], ["Si", 0.8333, 0.6667, 0.3755], ["Si", 0.8333, 0.1667, 0.3755], ["C", 0.1667, 0.6667, 0.3619], ["C", 0.3333, 0.0, 0.3619], ["C", 0.1667, 0.1667, 0.3619], ["C", 0.3333, 0.5, 0.3619], ["C", 0.5, 0.8333, 0.3619], ["C", 0.5, 0.3333, 0.3619], ["C", 0.6667, 0.6667, 0.3619], ["C", 0.8333, 0.0, 0.3619], ["C", 0.6667, 0.1667, 0.3619], ["C", 0.8333, 0.5, 0.3619], ["C", 0.0, 0.8333, 0.3619], ["C", 0.0, 0.3333, 0.3619], ["H", 0.1667, 0.6667, 0.3387], ["H", 0.3333, 0.0, 0.3387], ["H", 0.1667, 0.1667, 0.3387], ["H", 0.3333, 0.5, 0.3387], ["H", 0.5, 0.8333, 0.3387], ["H", 0.5, 0.3333, 0.3387], ["H", 0.6667, 0.6667, 0.3387], ["H", 0.8333, 0.0, 0.3387], ["H", 0.6667, 0.1667, 0.3387], ["H", 0.8333, 0.5, 0.3387], ["H", 0.0, 0.8333, 0.3387], ["H", 0.0, 0.3333, 0.3387], ["Si", 0.0024, 0.5007, 0.9975], ["Si", 0.166, 0.8326, 0.9992], ["Si", 0.9998, 0.0001, 0.9981], ["Si", 0.1663, 0.3299, 0.999], ["Si", 0.3416, 0.6642, 0.0003], ["Si", 0.3334, 0.1685, 0.9998], ["Si", 0.5025, 0.5021, 0.0116], ["Si", 0.6643, 0.8356, 0.9997], ["Si", 0.4938, 0.9954, 0.9985], ["Si", 0.6704, 0.3392, 0.9982], ["Si", 0.8338, 0.6679, 0.9984], ["Si", 0.8334, 0.1684, 0.9985], ["C", 0.1707, 0.6662, 0.0121], ["C", 0.3316, 0.0007, 0.0131], ["C", 0.166, 0.1654, 0.0133], ["C", 0.3318, 0.4958, 0.0151], ["C", 0.4998, 0.8341, 0.014], ["C", 0.5025, 0.334, 0.014], ["C", 0.6693, 0.6702, 0.0142], ["C", 0.8339, 0.0014, 0.0126], ["C", 0.6642, 0.1671, 0.0117], ["C", 0.8365, 0.5024, 0.0124], ["C", 0.9994, 0.8332, 0.0127], ["C", 0.0014, 0.3345, 0.0125], ["Si", 0.1673, 0.6669, 0.0536], ["Si", 0.3323, 0.9995, 0.054], ["Si", 0.1654, 0.1654, 0.054], ["Si", 0.3314, 0.4989, 0.056], ["Si", 0.4999, 0.8344, 0.0544], ["Si", 0.5004, 0.332, 0.0557], ["Si", 0.6685, 0.6686, 0.0557], ["Si", 0.8336, 0.0009, 0.0537], ["Si", 0.6665, 0.1667, 0.0534], ["Si", 0.8348, 0.5003, 0.0536], ["Si", 0.0002, 0.8333, 0.0538], ["Si", 0.9998, 0.3331, 0.0537], ["C", 0.1667, 0.5, 0.0681], ["C", 0.3333, 0.8333, 0.0681], ["C", 0.1667, 1.0, 0.0681], ["C", 0.3333, 0.3333, 0.0681], ["C", 0.5, 0.6667, 0.0681], ["C", 0.5, 0.1667, 0.0681], ["C", 0.6667, 0.5, 0.0681], ["C", 0.8333, 0.8333, 0.0681], ["C", 0.6667, 1.0, 0.0681], ["C", 0.8333, 0.3333, 0.0681], ["C", 0.0, 0.6667, 0.0681], ["C", 0.0, 0.1667, 0.0681], ["Si", 0.1667, 0.5, 0.1091], ["Si", 0.3333, 0.8333, 0.1091], ["Si", 0.1667, 1.0, 0.1091], ["Si", 0.3333, 0.3333, 0.1091], ["Si", 0.5, 0.6667, 0.1091], ["Si", 0.5, 0.1667, 0.1091], ["Si", 0.6667, 0.5, 0.1091], ["Si", 0.8333, 0.8333, 0.1091], ["Si", 0.6667, 1.0, 0.1091], ["Si", 0.8333, 0.3333, 0.1091], ["Si", 0.0, 0.6667, 0.1091], ["Si", 0.0, 0.1667, 0.1091], ["C", 0.1667, 0.6667, 0.1228], ["C", 0.3333, 0.0, 0.1228], ["C", 0.1667, 0.1667, 0.1228], ["C", 0.3333, 0.5, 0.1228], ["C", 0.5, 0.8333, 0.1228], ["C", 0.5, 0.3333, 0.1228], ["C", 0.6667, 0.6667, 0.1228], ["C", 0.8333, 0.0, 0.1228], ["C", 0.6667, 0.1667, 0.1228], ["C", 0.8333, 0.5, 0.1228], ["C", 0.0, 0.8333, 0.1228], ["C", 0.0, 0.3333, 0.1228], ["Si", 0.1667, 0.6667, 0.1637], ["Si", 0.3333, 0.0, 0.1637], ["Si", 0.1667, 0.1667, 0.1637], ["Si", 0.3333, 0.5, 0.1637], ["Si", 0.5, 0.8333, 0.1637], ["Si", 0.5, 0.3333, 0.1637], ["Si", 0.6667, 0.6667, 0.1637], ["Si", 0.8333, 0.0, 0.1637], ["Si", 0.6667, 0.1667, 0.1637], ["Si", 0.8333, 0.5, 0.1637], ["Si", 0.0, 0.8333, 0.1637], ["Si", 0.0, 0.3333, 0.1637], ["C", 1.0, 0.5, 0.1772], ["C", 0.1667, 0.8333, 0.1772], ["C", 0.0, 0.0, 0.1772], ["C", 0.1667, 0.3333, 0.1772], ["C", 0.3333, 0.6667, 0.1772], ["C", 0.3333, 0.1667, 0.1772], ["C", 0.5, 0.5, 0.1772], ["C", 0.6667, 0.8333, 0.1772], ["C", 0.5, 1.0, 0.1772], ["C", 0.6667, 0.3333, 0.1772], ["C", 0.8333, 0.6667, 0.1772], ["C", 0.8333, 0.1667, 0.1772], ["Si", 1.0, 0.5, 0.2182], ["Si", 0.1667, 0.8333, 0.2182], ["Si", 0.0, 0.0, 0.2182], ["Si", 0.1667, 0.3333, 0.2182], ["Si", 0.3333, 0.6667, 0.2182], ["Si", 0.3333, 0.1667, 0.2182], ["Si", 0.5, 0.5, 0.2182], ["Si", 0.6667, 0.8333, 0.2182], ["Si", 0.5, 1.0, 0.2182], ["Si", 0.6667, 0.3333, 0.2182], ["Si", 0.8333, 0.6667, 0.2182], ["Si", 0.8333, 0.1667, 0.2182], ["C", 0.1667, 0.6667, 0.2319], ["C", 0.3333, 0.0, 0.2319], ["C", 0.1667, 0.1667, 0.2319], ["C", 0.3333, 0.5, 0.2319], ["C", 0.5, 0.8333, 0.2319], ["C", 0.5, 0.3333, 0.2319], ["C", 0.6667, 0.6667, 0.2319], ["C", 0.8333, 0.0, 0.2319], ["C", 0.6667, 0.1667, 0.2319], ["C", 0.8333, 0.5, 0.2319], ["C", 0.0, 0.8333, 0.2319], ["C", 0.0, 0.3333, 0.2319], ["H", 0.1667, 0.6667, 0.255], ["H", 0.3333, 0.0, 0.255], ["H", 0.1667, 0.1667, 0.255], ["H", 0.3333, 0.5, 0.255], ["H", 0.5, 0.8333, 0.255], ["H", 0.5, 0.3333, 0.255], ["H", 0.6667, 0.6667, 0.255], ["H", 0.8333, 0.0, 0.255], ["H", 0.6667, 0.1667, 0.255], ["H", 0.8333, 0.5, 0.255], ["H", 0.0, 0.8333, 0.255], ["H", 0.0, 0.3333, 0.255], ["O", 0.1099, 0.7381, 0.6947], ["O", 0.2893, 0.4321, 0.9055], ["O", 0.3209, 0.6696, 0.6302], ["La", 0.9457, 0.2967, 0.8063], ["La", 0.7964, 0.8704, 0.9272], ["O", 0.3014, 0.3543, 0.6906], ["O", 0.3165, 0.147, 0.6296], ["O", 0.817, 0.6697, 0.9636], ["O", 0.0749, 0.0695, 0.7636], ["O", 0.7479, 0.3457, 0.7829], ["O", 0.1226, 0.1761, 0.8997], ["O", 0.613, 0.8063, 0.8142], ["O", 0.6251, 0.6038, 0.9133], ["La", 0.5124, 0.2557, 0.8609], ["O", 0.8394, 0.7474, 0.7546], ["O", 0.1839, 0.3392, 0.9639], ["O", 0.0951, 0.1222, 0.6999], ["O", 0.6364, 0.6191, 0.7208], ["La", 0.5394, 0.6308, 0.8666], ["La", 0.4713, 0.3343, 0.6583], ["O", 0.3516, 0.6711, 0.6906], ["La", 0.7051, 0.1846, 0.6634], ["La", 0.3161, 0.8498, 0.6606], ["O", 0.849, 0.1631, 0.6289], ["O", 0.9839, 0.8387, 0.8186], ["La", 0.4562, 0.4539, 0.9445], ["O", 0.8345, 0.1776, 0.9632], ["O", 0.0326, 0.4127, 0.7071], ["La", 0.0176, 0.3079, 0.9259], ["La", 0.6136, 0.7766, 0.6881], ["La", 0.849, 0.5609, 0.9221], ["B", 0.5965, 0.0135, 0.7171], ["La", 0.6374, 0.1572, 0.9324], ["La", 0.5606, 0.3012, 0.7363], ["O", 0.6687, 0.1936, 0.8248], ["O", 0.3346, 0.1607, 0.707], ["O", 0.6734, 0.1575, 0.7248], ["O", 0.7544, 0.8468, 0.8731], ["O", 0.2715, 0.1102, 0.8431], ["O", 0.0587, 0.5331, 0.9025], ["O", 0.692, 0.3492, 0.8993], ["La", 0.9261, 0.1878, 0.7279], ["O", 0.6297, 0.5292, 0.7682], ["O", 0.4754, 0.9806, 0.9634], ["La", 0.8405, 0.9196, 0.7917], ["O", 0.32, 0.252, 0.7725], ["O", 0.6016, 0.4886, 0.8359], ["O", 0.324, 0.8517, 0.8201], ["La", 0.9429, 0.0089, 0.6522], ["O", 0.9992, 0.4975, 0.632], ["B", 0.7017, 0.6356, 0.7466], ["La", 0.4922, 0.8839, 0.7832], ["O", 0.4946, 0.5145, 0.6303], ["O", 0.4399, 0.7994, 0.8826], ["O", 0.9867, 0.5235, 0.8235], ["La", 0.2415, 0.9936, 0.7976], ["O", 0.3492, 0.1911, 0.9648], ["La", 0.2083, 0.639, 0.7309], ["O", 0.1556, 0.299, 0.6287], ["O", 0.6703, 0.3403, 0.6299], ["O", 0.6002, 0.9046, 0.7321], ["La", 0.4035, 0.4968, 0.7938], ["O", 0.376, 0.2674, 0.9036], ["O", 0.803, 0.1039, 0.9053], ["O", 0.5106, 0.0151, 0.6304], ["O", 0.8186, 0.0598, 0.6853], ["O", 0.164, 0.8295, 0.9636], ["O", 0.3615, 0.6483, 0.7682], ["La", 0.2333, 0.6895, 0.9343], ["O", 0.9831, 0.836, 0.9065], ["O", 0.8845, 0.8201, 0.6841], ["O", 0.3599, 0.6379, 0.966], ["B", 0.2617, 0.293, 0.9006], ["O", 0.3151, 0.5345, 0.8374], ["La", 0.8903, 0.6036, 0.6664], ["B", 0.2438, 0.2147, 0.6999], ["O", 0.1352, 0.3173, 0.772], ["O", 0.0077, 0.5049, 0.9617], ["B", 0.1776, 0.214, 0.7688], ["La", 0.0662, 0.897, 0.7226], ["La", 0.6974, 0.0157, 0.8593], ["O", 0.5229, 0.9805, 0.691], ["O", 0.6909, 0.8509, 0.6324], ["La", 0.8169, 0.5775, 0.8072], ["O", 0.1413, 0.8276, 0.6289], ["O", 0.9206, 0.0975, 0.8334], ["O", 0.6537, 0.8234, 0.9652], ["O", 0.6632, 0.3541, 0.9629], ["B", 0.406, 0.9072, 0.888], ["La", 0.198, 0.6556, 0.8503], ["La", 0.1805, 0.4637, 0.6629], ["O", 0.2709, 0.8707, 0.8975], ["B", 0.6413, 0.2229, 0.7967], ["O", 0.5111, 0.0502, 0.8853], ["La", 0.1925, 0.0145, 0.9313], ["La", 0.0275, 0.9795, 0.861], ["O", 0.6702, 0.3795, 0.6902], ["O", 0.8341, 0.6847, 0.6282], ["O", 0.8152, 0.1066, 0.7758], ["O", 0.0047, 0.0027, 0.9626], ["O", 0.2153, 0.8472, 0.7548], ["O", 0.5122, 0.1343, 0.783]]}, "definitions": "The barrier for holes is the channel's valence edge less the insulator's, and that for electrons is the insulator's conduction edge less the channel's. By our own rule, the glass's valence edge passes over one filled level for every 20 anions, which in oxides usually puts it 0.2 to 0.7 eV under the highest, and with nitrogen can put it further. Its conduction edge passes over up to as many empty levels that are spread over fewer than ten atoms.", "notes_on_the_results": {"known_limit": "Against 12 measured cases on GaN and SiC, ten of this method's conduction edges were within about 0.8 eV, as often high as low. MgO's was about 3 eV too low, and that of an oxide of Al and Ti 1.5 eV too high. So a change in the barrier for electrons between insulators was no better than predicting none. "}, "run_times": ["r²SCAN and HSE06 on the channel's crystal (8 atoms): 8 s on 16 vCPUs (Intel Xeon).", "melt, quench and vibrations of the glass with PET-MAD, 6 runs (100 atoms): 1,336 to 2,156 s each on 4 vCPUs (AMD EPYC).", "r²SCAN relaxation of the glass in the DFT code, 6 runs (100 atoms): 276 to 1,097 s each on 16 vCPUs (AMD EPYC, Intel Xeon).", "levels of the glass in the DFT code, once with HSE06 and twice with dielectric-dependent PBE0, 6 runs (100 atoms): 235 to 538 s each on 16 vCPUs (AMD EPYC, Intel Xeon).", "melt and quench of the insulator on the channel with PET-MAD, 10 runs (270 atoms): 1,146 to 1,769 s each on 16 vCPUs (AMD EPYC).", "r²SCAN relaxation of the stack in the DFT code, 10 runs (366 atoms): 271 to 1,052 s each on 16 vCPUs (AMD EPYC, Intel Xeon)."]}